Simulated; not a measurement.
{"formula": "MgV5O12", "space_group": "P1", "property": "effective masses", "method": {"name": "r²SCAN+U without spin–orbit coupling or phonons, as the bare bands' conductivity masses, averaged over each edge's carriers at 300 K", "program": "The DFT code and BoltzTraP2 26.3.1"}, "notes": ["A carrier's mass is the harmonic mean over directions.", "The distance to the next band is the least at one k-point, among the states within 0.1 eV of the edge.", "A density-of-states mass is that of one band with both spins which would hold as many carriers.", "The moments are held in their order, which a real crystal may have lost at 300 K. Another order, even of nearly the same energy, can halve or double a heavy mass.", "The calculated cell is nearly 2 copies of a smaller one. That folds the bands, so the next band can be the same one, brought from another wavevector.", "These masses can depend strongly on the U, and with the same U two codes differed by a quarter in one of our tests. Real carriers in such a crystal may hop as small polarons, which are left out.", "The remaining notes are on the crystal's structure and ground state.", "r²SCAN+U can choose the wrong magnetic order, or give one to a crystal that really has none.", "A U can give moments to a compound with one d electron that really has none, as it does the metal SrVO₃, and VO₂, whose ions really pair."], "caution": "Some of these results are doubtful; see the notes after them.", "values": {"electron_mass_mₑ": 3.6, "electron_masses_by_direction_mₑ": {"at 18° from [1−10]": 2.1, "at 13° from c": 3.9, "at 24° from [110]": 8.7}, "electron_density_of_states_mass_mₑ": 3.6, "effective_density_of_conduction_states_at_300_K_per_cm3": 1.7e+20, "distance_to_the_next_conduction_band_of_its_spin_eV": 0.09, "distance_to_the_conduction_bottom_of_the_other_spin_eV": 0.27, "hole_mass_mₑ": 6.7, "hole_masses_by_direction_mₑ": {"at 15° from [1−11]": 5.0, "at 18° from the normal to the ac plane": 5.7, "at 18° from [10−1]": 14}, "hole_density_of_states_mass_mₑ": 6.1, "effective_density_of_valence_states_at_300_K_per_cm3": 3.8e+20, "distance_to_the_next_valence_band_of_its_spin_eV": 0.06, "distance_to_the_valence_top_of_the_other_spin_eV": 1.69}, "structure": {"cell": {"a": 4.841, "b": 5.22, "c": 7.583, "alpha": 96.5, "beta": 90.12, "gamma": 90.26}, "sites": [["Mg", "1a", -0.001, 0.0017, -0.0021], ["V", "1a", 0.015, 0.4387, 0.3085], ["V", "1a", 0.4881, 0.518, 0.0043], ["V", "1a", 0.4921, 0.9004, 0.7487], ["V", "1a", 0.5125, 0.9464, 0.2974], ["V", "1a", 0.9737, 0.4008, 0.7531], ["O", "1a", 0.1688, 0.3763, 0.0559], ["O", "1a", 0.1936, 0.0775, 0.7533], ["O", "1a", 0.1913, 0.7023, 0.3615], ["O", "1a", 0.3196, 0.2003, 0.3568], ["O", "1a", 0.3198, 0.5905, 0.7665], ["O", "1a", 0.3652, 0.8663, 0.0738], ["O", "1a", 0.6125, 0.8921, 0.5452], ["O", "1a", 0.6855, 0.5718, 0.214], ["O", "1a", 0.6912, 0.205, 0.8753], ["O", "1a", 0.7866, 0.7033, 0.8727], ["O", "1a", 0.8173, 0.0774, 0.2367], ["O", "1a", 0.877, 0.4009, 0.546]], "relaxed_in": "r²SCAN+U (U = 1 eV on V)", "starting_structure": "a calculated one from the Materials Project"}, "ground_state": {"method": "r²SCAN+U", "program": "dft", "energy_above_hull_meV_per_atom": 58, "magnetic_order": "ferromagnetic", "kind_of_order_is_decided_in_this_method": false}, "notes_on_the_results": {"notes": ["The gap of these bands, 0.80 eV, is well under HSE06's, 2.07, but HSE06 can overstate the gaps of such compounds, so either may be the nearer.", "The remaining notes are on the crystal's structure and ground state.", "Another structure of this formula, one from the Materials Project in space group C2, lies 18 meV per atom below the crystal.", "The magnetic order is undecided, since the lowest states are too close to rank with confidence.", "The gap depends on the order: in r²SCAN+U and on the same k-points, another state, with opposed spins and no net moment, has a gap that is 0.18 eV wider."], "on_the_method": {"known_error": "We have no test on magnets or on bands as narrow as its electrons' and holes', whose masses depend strongly on the functional and the U, and whose real carriers often hop as small polarons."}}, "run_times": {"this_property": ["r²SCAN+U single point with band energies, 6 runs (18 atoms, 192 k-points, spin-polarised): from 35 s (bands at 2 k-points) to 1.9 min (bands at 320 k-points) on 16 vCPUs (AMD EPYC), summing to 6.9 min.", "BoltzTraP2, band interpolation and Boltzmann transport (18 atoms, 9 bands, 475 irreducible k-points): 13 s on 4 vCPUs (Intel Xeon).", "Together these used 1.9 vCPU-hours."]}}